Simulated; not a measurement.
{"formula": "Cu2MgO4", "space_group": "Imma", "property": "orbital make-up of the electronic states", "method": {"name": "r²SCAN, with Löwdin's projections of the states", "program": "our DFT code", "known_error": "In our tests on 61 crystals, our DFT code and VASP agreed within 0.05 eV on a centre and 1 point on a share nine times in ten, but another choice of orbitals often changes a share by 10 to 60% of itself, and typically moves a centre by 0.1 eV, or by 0.3 for an early metal's d and 0.7 for a metal's p."}, "notes": ["Our DFT code projects the states on free atoms' orbitals, made orthogonal by Löwdin's method, and our own script averages over energy, so counts and shares are approximate.", "A shell's centre is the mean energy of the middle 80% of its filled states, over all its element's atoms, and its marks are the means around their 10% and 90% points. Its count includes its share of the bonds, so a formally empty shell has one too.", "What a shell has below the lowest energy that is counted, as in the 2s bands of N, O and F, is left out, so its count can be short.", "Energies are from the Fermi level, and states are counted down to −12 eV. A shell may have gaps between its marks, so its centre is a mean and needn't be a level. Weight in a distant band can pull a mark far out, and the centre too.", "Densities of states are of both spins, and are converged to about 5%, except beside narrow peaks and in dips. Those at the Fermi level are averaged over about 0.1 eV, so beside a steep edge they take in its tail.", "The rest of the states lies in shells that aren't named, such as most elements' outer s, or in no orbital, as between the atoms. Most metals' empty p shells aren't projected on, so their neighbours' counts and shares take in part of that weight.", "The remaining notes are on the crystal's structure and ground state.", "Without a U, r²SCAN can turn an insulating oxide or halide with moments into a metal.", "r²SCAN can give a metal moments that are too large, or that the real one lacks, and can choose the wrong order."], "caution": "The crystal's structure or ground state is in some doubt; see the notes after the results.", "structure": {"cell": {"a": 6.192, "b": 5.976, "c": 7.46}, "sites": [["Cu", "4c", 0.25, 0.25, 0.25], ["Cu", "4e", 0, 0.25, 0.5931], ["Mg", "4a", 0, 0, 0], ["O", "8h", 0, 0.0319, 0.2742], ["O", "8i", 0.2178, 0.25, 0.0006]], "relaxed_in": "r²SCAN", "starting_structure": "a calculated one from the Materials Project"}, "values": {"filled_shells": {"Cu 3d": {"electrons_per_atom": 9.0, "centre_eV": -3.27, "lower_mark_eV": -5.5, "upper_mark_eV": -1.0}, "O 2p": {"electrons_per_atom": 5.1, "centre_eV": -3.3, "lower_mark_eV": -5.8, "upper_mark_eV": -0.9}}, "states_at_the_fermi_level_per_eV_per_atom": 0.33, "mean_states_per_eV_per_atom_in_ranges_from_the_fermi_level": {"−1.5 to 0 eV": 0.75, "−0.3 to 0 eV": 0.32, "0 to 0.3 eV": 0.3, "0 to 1.5 eV": 0.38}, "shares_at_the_fermi_level_percent": {"O 2p": 55, "Cu 3d": 41, "the rest": 4}, "states_at_the_fermi_level_per_eV_per_atom_of_its_element": {"Cu 3d": 0.48, "O 2p": 0.32}}, "ground_state": {"method": "r²SCAN", "program": "our DFT code", "energy_above_hull_meV_per_atom": 129, "magnetic_order": "antiferromagnetic"}, "notes_on_the_results": {"notes": ["Within 1.5 eV of the Fermi level the density of states, per eV and atom and averaged over about 0.1 eV, is highest (1.07) at −1.40 eV. Within 1.5 eV of the Fermi level it is lowest (0.001) at the upper end of that range.", "The remaining notes are on the crystal's structure and ground state.", "Another structure of this formula, one from the Materials Project in space group I4_1/a, lies 117 meV per atom below the crystal."]}, "run_times": {"this_property": ["Our DFT code, r²SCAN single point with density of states (28 atoms, 180 k-points, 1,089-point k-mesh for the density of states, spin-polarised): 2.3 min on 16 vCPUs (Intel Xeon)."]}}